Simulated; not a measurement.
{"formula": "Si3N4", "space_group": "P6_3/m", "property": "a dopant's or impurity's charge states, levels and formation energy", "of": {"defect": "Fe on Si's site"}, "series": ["Guests on Si's site in Si3N4 (P6_3/m)", "Fe on Si's site in different crystals"], "results": {"r²SCAN": {"method": {"name": "r²SCAN supercell at one k-point, searched from several starting structures in PBEsol, corrected for its size, and set against HSE06's band edges, with the energies of the states that are stable or nearly so from a larger supercell of 168 atoms", "program": "VASP 6.6.1 for the supercells and the alignment of the band edges, and our DFT code for the host's permittivities, gap in HSE06 and competing phases, with our own scripts for the search, the relaxations and the size correction", "known_error": "As it's run here, against 45 measured levels of 3d metals on a site (19 in Si or Ge), this method was 0.21 eV off on average, or 17% of the gap (101% at worst), and mostly too high, where guessing mid-gap is 24% off. Any that it didn't find in the gap (8) count as at its edge. That missed our pass mark, since it often mistook the change from one guest to another. As it's run here, 30 levels of 3d metals were 0.19 eV from measured ones on average, or 22% of their mean depth, and mostly too high. Any that it didn't find in the gap (1) count as at its edge. The tests of the method as it's run here weren't blind: the calculation, and our rules for which values count, were refined after results on those cases had been seen, though nothing was fitted to them. With earlier builds and no larger supercell, a blind test passed our mark on 28 levels of Ti to Cu, nearly all in tetrahedral semiconductors, whose depths were 0.18 eV from measured ones on average (21% of the mean depth), though both in gaps of over 3.5 eV were 0.8 eV too high. Formation energies were checked only for 8 interstitial 3d metals in Si, and were 0.43 eV (16%) from measured ones on average, and mostly too low.", "formation_energies": "They are VASP's, all lowered by 0.08 eV, which is our DFT code's difference from it on single points at a charge of −1, each with its own elements. That is because VASP's PAW files here are lighter."}, "values": {"host_band_gap_in_HSE06_eV": 5.77, "stable_charges": [1, 0, -1, -2], "transition_levels": [{"charges": "+1/0", "above_valence_band_eV": 0.5, "below_conduction_band_eV": 5.27}, {"charges": "0/-1", "above_valence_band_eV": 1.23, "below_conduction_band_eV": 4.54}, {"charges": "-1/-2", "above_valence_band_eV": 4.04, "below_conduction_band_eV": 1.72}], "formation_energy_with_fermi_level_at_valence_band_top_eV": {"+2": 2.99, "+1": 2.86, "0": 3.36, "-1": 4.59, "-2": 8.64, "-3": 14.77, "-4": 20.79}, "formation_energy_with_fermi_level_in_mid_gap_eV": 1.71, "growth_for_these_energies": {"favours_the_defect": "most", "chemical_potentials_from_elements_at_0_K_eV": {"Fe": 0.0, "Si": -1.6}, "in_equilibrium_with": ["elemental Fe", "N₂ gas at 1000 K and 1 bar"]}, "unpaired_electrons": {"+1": null, "0": 4, "-1": 5, "-2": 4}, "capture_of_a_carrier": {"charge_before": -2, "captures": "hole", "zero_phonon_line_eV": 4.05, "relaxation_energy_eV": 0.56, "mean_phonon_energy_meV": 113, "huang_rhys_factor": 5.0, "classical_barrier_to_nonradiative_capture_eV": 5.39, "emission_peak_if_radiative_eV": 3.48, "emission_width_at_300_K_eV": 0.6}, "further_charges_may_be_stable": true}, "bader_charges": {"method": "Bader's partition of r²SCAN's density in our DFT code, on VASP's structures and spins, in units of e. They are usually much smaller than formal charges.", "by_the_cell's_charge": {"+1": {"guest": 1.52, "atom_that_it_replaces": 3.22, "nearest_neighbours": [{"element": "N", "count": 4, "mean_charge": -1.84, "in_the_perfect_crystal": -2.41}]}, "0": {"guest": 1.6, "atom_that_it_replaces": 3.22, "nearest_neighbours": [{"element": "N", "count": 4, "mean_charge": -2.03, "in_the_perfect_crystal": -2.41}]}, "−1": {"guest": 1.59, "atom_that_it_replaces": 3.22, "nearest_neighbours": [{"element": "N", "count": 4, "mean_charge": -2.2, "in_the_perfect_crystal": -2.41}]}, "−2": {"guest": 1.26, "atom_that_it_replaces": 3.22, "nearest_neighbours": [{"element": "N", "count": 4, "mean_charge": -2.29, "in_the_perfect_crystal": -2.41}]}}}, "second_code": {"method": "Our DFT code repeated the stable states in r²SCAN as single points on VASP's structures and spins, with its own PAW files and its own energies of the elements. It then searched each for a lower electronic state, with the spin free and the atoms held. The structures, the band edges, any change in a larger supercell and any hydrogen-like estimate are taken from the first calculation, so those aren't checked.", "levels_above_valence_band": {"(+1/0)": {"VASP_eV": 0.5, "dft_eV": 0.53, "difference_as_percent_of_the_gap": 0.6}, "(0/−1)": {"VASP_eV": 1.23, "dft_eV": 1.26, "difference_as_percent_of_the_gap": 0.5}, "(−1/−2)": {"VASP_eV": 4.04, "dft_eV": 4.04, "difference_as_percent_of_the_gap": 0.0}}, "formation_energy_from_the_elements_in_mid_gap": {"VASP_eV": 3.39, "dft_eV": 3.31, "difference_as_percent": -2.4}, "search_by_charge": {"+1": "It found no state more than 0.05 eV lower.", "0": "It found no state more than 0.05 eV lower.", "−1": "It found no state more than 0.05 eV lower.", "−2": "It found no state more than 0.05 eV lower."}}}, "HSE06": {"method": {"name": "HSE06 supercell at one k-point, with the atoms relaxed from where r²SCAN left them after a search in PBEsol, and also from where the other hybrid did, and corrected for its size, with r²SCAN's changes of energy in a larger supercell of 168 atoms", "program": "Our DFT code, after the semilocal runs in VASP 6.6.1, with our own scripts for the search, the relaxations and the size correction", "known_error": "As it's run here, against 45 measured levels of 3d metals on a site (19 in Si or Ge), this method was 0.18 eV off on average, or 16% of the gap (101% at worst), where guessing mid-gap is 24% off. Any that it didn't find in the gap (7) count as at its edge. That missed our pass mark, since it often mistook the change from one guest to another. As it's run here, 30 levels of 3d metals were 0.18 eV from measured ones on average, or 21% of their mean depth. Any that it didn't find in the gap (5) count as at its edge. The tests of the method as it's run here weren't blind: the calculation, and our rules for which values count, were refined after results on those cases had been seen, though nothing was fitted to them."}, "values": {"host_band_gap_eV": 5.77, "stable_charges": [0, -1, -2], "transition_levels": [{"charges": "0/-1", "above_valence_band_eV": 0.61, "below_conduction_band_eV": 5.15}, {"charges": "-1/-2", "above_valence_band_eV": 3.7, "below_conduction_band_eV": 2.06}], "capture_of_a_carrier": {"charge_before": -2, "captures": "hole", "zero_phonon_line_eV": 3.7, "relaxation_energy_eV": 0.62, "mean_phonon_energy_meV": 114, "huang_rhys_factor": 5.4, "classical_barrier_to_nonradiative_capture_eV": 3.87, "emission_peak_if_radiative_eV": 3.09, "emission_width_at_300_K_eV": 0.63}, "further_charges_may_be_stable": true}}, "DD-RSH-CAM": {"method": {"name": "DD-RSH-CAM supercell at one k-point, with the atoms relaxed from where r²SCAN left them after a search in PBEsol, and corrected for its size, with r²SCAN's changes of energy in a larger supercell of 168 atoms", "program": "Our DFT code, after the semilocal runs in VASP 6.6.1, with our own scripts for the search, the relaxations and the size correction", "known_error": "As it's run here, against 42 measured levels of 3d metals on a site (19 in Si or Ge), this method was 0.23 eV off on average, or 19% of the gap (89% at worst), where guessing mid-gap is 24% off. Any that it didn't find in the gap (7) count as at its edge. That missed our pass mark, since it often mistook the change from one guest to another. It gave no value for 3 more. As it's run here, 27 levels of 3d metals were 0.44 eV from measured ones on average, or 51% of their mean depth. We count that as a miss. Any that it didn't find in the gap (7) count as at its edge. It gave no value for 3 more, which may be the harder ones. The tests of the method as it's run here weren't blind: the calculation, and our rules for which values count, were refined after results on those cases had been seen, though nothing was fitted to them."}, "values": {"host_band_gap_eV": 6.87, "stable_charges": [1, 0, -1, -2], "further_charges_may_be_stable": true, "transition_levels": [{"charges": "+1/0", "above_valence_band_eV": 0.39, "below_conduction_band_eV": 6.49}, {"charges": "0/-1", "above_valence_band_eV": 1.36, "below_conduction_band_eV": 5.51}, {"charges": "-1/-2", "above_valence_band_eV": 4.65, "below_conduction_band_eV": 2.23}], "capture_of_a_carrier": {"charge_before": -2, "captures": "hole", "zero_phonon_line_eV": 4.65, "relaxation_energy_eV": 0.7, "mean_phonon_energy_meV": 113, "huang_rhys_factor": 6.2, "classical_barrier_to_nonradiative_capture_eV": 5.54, "emission_peak_if_radiative_eV": 3.94, "emission_width_at_300_K_eV": 0.67}}}}, "agreement": "The functionals r²SCAN, HSE06 and DD-RSH-CAM agree that this defect can turn negative (an acceptor level), but not on whether it can also turn positive (a donor level): in r²SCAN and DD-RSH-CAM it is stable at a charge of +1, 0, −1 and −2; in HSE06 at 0, −1 and −2. A level counts here however deep it is, and needn't dope the crystal. Further charges may be stable in each. Of the levels that can be compared, (0/−1) differs most: r²SCAN, HSE06 and DD-RSH-CAM put it 21%, 11% and 20% of the way up their gaps, and differ by 10% of the gap. These results aren't independent: the hybrids start from r²SCAN's structures and spins, or from each other's, and try no other charge, and r²SCAN takes HSE06's band edges. At a charge of +1 their spins differ, with a net moment of 1 μB in r²SCAN, 3 μB in HSE06 and 3 μB in DD-RSH-CAM.", "formation_energy_from_the_elements_in_mid_gap": {"about": "The guest comes from its element at 0 K, and any atom that it replaces returns to its own, so no compound limits their chemical potentials. The Fermi level is in the middle of HSE06's gap, and each method has its own lowest charge there. The elements have r²SCAN's structures and magnetic orders in each method, but for weak moments and moves worth under 0.05 eV, and any change that r²SCAN found in a larger supercell is added in each. Unless it's noted otherwise, the r²SCAN and rev-vdW-DF2 values are VASP's, shifted by our DFT code's difference from it on single points in r²SCAN. The HSE06 value comes from the same code and supercells as its levels, with no dispersion forces. The rev-vdW-DF2 value comes from single points in VASP on r²SCAN's structures and spins, at each charge within 0.5 eV of the lowest in r²SCAN. HSE06's and rev-vdW-DF2's formation energies haven't been checked against measurements. HSE06's value rests on elemental Fe, and a hybrid is poorly suited to a magnetic metal.", "r²SCAN": {"program": "VASP, shifted towards our DFT code", "charge": -1, "energy_eV": 3.31}, "HSE06": {"program": "our DFT code", "charge": -1, "energy_eV": 2.75, "by_charge_with_fermi_level_at_valence_band_top_eV": {"0": 5.02, "−1": 5.63, "−2": 9.34}}, "rev-vdW-DF2": {"program": "VASP, shifted towards our DFT code", "charge": -1, "energy_eV": 3.72}, "agreement": {"on_the_sign": "they agree", "spread_eV": 0.97, "spread_as_percent_of_the_mean_size": 30}}, "explaining_quantities": {"about": "These are for the first supercell, and the charges that came out stable, except those whose energy is only an estimate. Each functional relaxes from the last one's structure, and stops once it's predicted to gain under 8 meV more (16 in r²SCAN, after its first step), so distances may be a few hundredths of an Å off its own minimum, or still the last one's. One k-point can split bonds that should be equal, by as much as 6% for a soft centre in a narrow gap, and so a splitting of that size doesn't show a real distortion. A guest's move off its site may be false too. Orbitals are Kohn–Sham ones at the supercell's one k-point, which misses the band edges, and count from that functional's own valence-band top with no correction for the cell's charge, so they aren't transition levels. The nearest atoms needn't all be bonded.", "host_band_edges_on_r²SCAN's_structure_with_the_mean_potentials_aligned": {"r²SCAN": {"valence_band_top_eV": 0.0, "conduction_band_bottom_eV": 4.98}, "HSE06": {"valence_band_top_eV": -0.69, "conduction_band_bottom_eV": 5.08}}, "host_static_permittivity_in_r²SCAN_principal_values": [7.8, 7.8, 7.8], "r²SCAN": {"moments_and_shares": "within VASP's atomic spheres", "nearest_atoms_of_the_replaced_atom_Å": {"N": [1.73, 1.73, 1.74, 1.74]}, "by_charge": {"+1": {"is_settled": false, "nearest_atoms_Å": {"N": [1.74, 1.78, 1.79, 1.79]}, "guest_off_its_site_Å": 0.04, "largest_move_of_a_host_atom_Å": 0.08, "the_cell's_moment_μB": 1, "moment_on_the_guest_μB": 0.64, "highest_filled_orbital": {"eV": -0.29, "percent_on_the_guest": 8}, "lowest_empty_orbital": {"eV": 0.57, "percent_on_the_guest": 64}}, "0": {"nearest_atoms_Å": {"N": [1.82, 1.83, 1.87, 1.87]}, "guest_off_its_site_Å": 0.02, "largest_move_of_a_host_atom_Å": 0.14, "the_cell's_moment_μB": 4, "moment_on_the_guest_μB": 3.21, "highest_filled_orbital": {"eV": -0.06, "percent_on_the_guest": 25}, "lowest_empty_orbital": {"eV": 0.43, "percent_on_the_guest": 48}}, "-1": {"nearest_atoms_Å": {"N": [1.89, 1.89, 1.9, 1.9]}, "guest_off_its_site_Å": 0.05, "largest_move_of_a_host_atom_Å": 0.19, "the_cell's_moment_μB": 5, "moment_on_the_guest_μB": 3.88, "highest_filled_orbital": {"eV": 0.34, "percent_on_the_guest": 41}, "lowest_empty_orbital": {"eV": 2.42, "percent_on_the_guest": 90}}, "-2": {"nearest_atoms_Å": {"N": [1.94, 1.94, 1.94, 1.97]}, "guest_off_its_site_Å": 0.09, "largest_move_of_a_host_atom_Å": 0.25, "the_cell's_moment_μB": 4, "moment_on_the_guest_μB": 3.41, "highest_filled_orbital": {"eV": 3.16, "percent_on_the_guest": 92}, "lowest_empty_orbital": {"eV": 4.17, "percent_on_the_guest": 93}}}}, "HSE06": {"moments_and_shares": "Hirshfeld's and Voronoi's, in our DFT code", "nearest_atoms_of_the_replaced_atom_Å": {"N": [1.73, 1.73, 1.74, 1.74]}, "by_charge": {"0": {"nearest_atoms_Å": {"N": [1.81, 1.83, 1.86, 1.86]}, "guest_off_its_site_Å": 0.02, "largest_move_of_a_host_atom_Å": 0.14, "the_cell's_moment_μB": 4, "moment_on_the_guest_μB": 3.4, "highest_filled_orbital": {"eV": -0.23, "percent_on_the_guest": 3}, "lowest_empty_orbital": {"eV": 1.05, "percent_on_the_guest": 31}}, "-1": {"nearest_atoms_Å": {"N": [1.89, 1.89, 1.89, 1.89]}, "guest_off_its_site_Å": 0.06, "largest_move_of_a_host_atom_Å": 0.18, "the_cell's_moment_μB": 5, "moment_on_the_guest_μB": 4.0, "highest_filled_orbital": {"eV": 0.02, "percent_on_the_guest": 6}, "lowest_empty_orbital": {"eV": 3.92, "percent_on_the_guest": 78}}, "-2": {"nearest_atoms_Å": {"N": [1.94, 1.94, 1.95, 1.97]}, "guest_off_its_site_Å": 0.1, "largest_move_of_a_host_atom_Å": 0.25, "the_cell's_moment_μB": 4, "moment_on_the_guest_μB": 3.47, "highest_filled_orbital": {"eV": 2.32, "percent_on_the_guest": 81}, "lowest_empty_orbital": {"eV": 6.04, "percent_on_the_guest": 53}}}}, "DD-RSH-CAM": {"moments_and_shares": "Hirshfeld's and Voronoi's, in our DFT code", "nearest_atoms_of_the_replaced_atom_Å": {"N": [1.73, 1.74, 1.74, 1.74]}, "by_charge": {"+2": {"is_settled": false, "nearest_atoms_Å": {"N": [1.86, 1.87, 1.93, 1.97]}, "guest_off_its_site_Å": 0.08, "largest_move_of_a_host_atom_Å": 0.19, "the_cell's_moment_μB": 2, "moment_on_the_guest_μB": 4.23, "highest_filled_orbital": {"eV": -0.4, "percent_on_the_guest": 0}, "lowest_empty_orbital": {"eV": 2.13, "percent_on_the_guest": 3}}, "+1": {"nearest_atoms_Å": {"N": [1.86, 1.86, 1.94, 1.98]}, "guest_off_its_site_Å": 0.1, "largest_move_of_a_host_atom_Å": 0.19, "the_cell's_moment_μB": 3, "moment_on_the_guest_μB": 4.22, "highest_filled_orbital": {"eV": -0.37, "percent_on_the_guest": 0}, "lowest_empty_orbital": {"eV": 2.05, "percent_on_the_guest": 3}}, "0": {"nearest_atoms_Å": {"N": [1.88, 1.88, 1.89, 1.97]}, "guest_off_its_site_Å": 0.09, "largest_move_of_a_host_atom_Å": 0.19, "the_cell's_moment_μB": 4, "moment_on_the_guest_μB": 4.25, "highest_filled_orbital": {"eV": -0.29, "percent_on_the_guest": 1}, "lowest_empty_orbital": {"eV": 2.68, "percent_on_the_guest": 2}}, "-1": {"nearest_atoms_Å": {"N": [1.9, 1.9, 1.9, 1.91]}, "guest_off_its_site_Å": 0.05, "largest_move_of_a_host_atom_Å": 0.2, "the_cell's_moment_μB": 5, "moment_on_the_guest_μB": 4.28, "highest_filled_orbital": {"eV": -0.08, "percent_on_the_guest": 2}, "lowest_empty_orbital": {"eV": 6.03, "percent_on_the_guest": 59}}, "-2": {"nearest_atoms_Å": {"N": [1.96, 1.96, 1.97, 1.99]}, "guest_off_its_site_Å": 0.09, "largest_move_of_a_host_atom_Å": 0.27, "the_cell's_moment_μB": 4, "moment_on_the_guest_μB": 3.63, "highest_filled_orbital": {"eV": 1.69, "percent_on_the_guest": 79}, "lowest_empty_orbital": {"eV": 7.29, "percent_on_the_guest": 2}}}}}, "structure": {"host": {"relaxed_in": "r²SCAN", "relaxed_by": "our DFT code", "cell": {"a": 7.606, "c": 2.906}, "sites": [["Si", "6h", 0.1754, 0.406, 0.25], ["N", "2c", "1/3", "2/3", 0.25], ["N", "6h", 0.3303, 0.2991, 0.25]], "starting_structure": "a measured one from the Crystallography Open Database"}, "defect_in_r²SCAN": {"supercell_vectors_Å": [[3.803, -6.587, 5.812], [-7.606, 0.0, 5.812], [-3.803, -6.587, -5.812]], "the_16_nearest_atoms_from_the_guest_by_charge_Å": {"+1, not settled": [["N", 0.21, 1.73, 0.0], ["N", 1.62, -0.74, 0.0], ["N", -0.81, -0.56, 1.49], ["N", -0.81, -0.55, -1.49], ["Si", 0.02, -0.02, 2.94], ["Si", 0.03, -0.02, -2.94], ["Si", 1.87, 2.38, 0.0], ["Si", -1.23, 2.76, 0.0], ["N", -2.57, 1.69, 0.0], ["Si", -2.23, -1.58, -1.45], ["Si", -2.23, -1.58, 1.45], ["Si", 2.44, -1.2, 1.49], ["Si", 2.44, -1.2, -1.48], ["N", -2.17, -2.51, 0.0], ["N", 0.22, 1.69, 2.88], ["N", 0.22, 1.69, -2.88]], "0": [["N", 0.25, 1.8, 0.0], ["N", 1.7, -0.68, 0.0], ["N", -0.86, -0.53, 1.57], ["N", -0.86, -0.52, -1.57], ["Si", 0.01, -0.01, 2.94], ["Si", 0.01, 0.0, -2.94], ["Si", -1.18, 2.78, 0.0], ["Si", 1.87, 2.41, 0.0], ["Si", -2.24, -1.54, 1.47], ["Si", -2.23, -1.53, -1.47], ["N", -2.56, 1.73, 0.0], ["Si", 2.46, -1.15, -1.48], ["Si", 2.47, -1.15, 1.48], ["N", -2.18, -2.47, 0.0], ["N", 0.22, 1.71, 2.91], ["N", 0.22, 1.72, -2.91]], "-1": [["N", -0.85, -0.53, 1.61], ["N", -0.85, -0.52, -1.61], ["N", 1.75, -0.73, 0.0], ["N", 0.27, 1.88, 0.0], ["Si", 0.04, 0.01, -2.93], ["Si", 0.04, -0.01, 2.93], ["Si", -1.13, 2.8, 0.0], ["Si", -2.2, -1.52, 1.48], ["Si", -2.2, -1.52, -1.49], ["Si", 1.86, 2.44, 0.0], ["N", -2.53, 1.76, 0.0], ["Si", 2.5, -1.15, 1.45], ["Si", 2.5, -1.15, -1.46], ["N", -2.16, -2.45, 0.0], ["N", 0.26, 1.73, -2.91], ["N", 0.25, 1.72, 2.92]], "-2": [["N", -0.82, -0.55, 1.67], ["N", -0.83, -0.53, -1.67], ["N", 0.3, 1.92, 0.01], ["N", 1.81, -0.76, 0.0], ["Si", 0.09, -0.01, -2.93], ["Si", 0.09, -0.02, 2.93], ["Si", -2.13, -1.52, 1.47], ["Si", -1.09, 2.81, 0.0], ["Si", -2.13, -1.52, -1.49], ["N", -2.49, 1.76, 0.0], ["Si", 1.88, 2.43, 0.0], ["Si", 2.53, -1.15, 1.44], ["Si", 2.54, -1.16, -1.45], ["N", -2.12, -2.46, -0.01], ["N", 0.31, 1.72, -2.92], ["N", 0.29, 1.71, 2.94]]}}}, "notes": {"on all the methods": ["Charges from +2 to −4 were calculated, in a supercell of 84 atoms whose images lie 9.6 Å apart. There, at one mean-value k-point, away from Γ, VASP relaxed 97 defect structures with PBEsol, and then, with r²SCAN, the best at each charge that the defect held. A relaxation stops, often at its first step in the second functional, once it is predicted to gain under 4 meV more in the first or 8 meV in the second (16 after its first step), and that gain is counted. One that runs out of steps may have up to 50 meV left. The size correction (after Kumagai and Oba) uses a static permittivity of 7.7 to 7.8 by axis. Of the structures in PBEsol, 40 began from random distortions, at charges of +2, +1, 0, −1, −2 and −3. Where PBEsol left other forms near the best there, the lowest few were relaxed in r²SCAN too. Last, eight in PBEsol began from the best structure of a nearby charge. That stage found no clearly lower state that is counted.", "The search was cut short on the side of more negative charges, so one that isn't counted may be stable near the conduction band.", "Only the nearest neighbours are listed, so longer bonds may be left out.", "Every value leaves out spin–orbit coupling, which in r²SCAN hardly changes the host's gap.", "The host was relaxed with its symmetry kept. On a coarser k-mesh that both codes took, VASP's gap with the supercell's PAW files differs from our DFT code's in HSE06 by −0.003 eV (−0.1%), and in DD-RSH-CAM by +0.005 eV (+0.1%).", "DD-RSH-CAM's share of exact exchange comes from the electronic permittivity in r²SCAN, and wasn't made self-consistent. Fitted to the screening in the random-phase approximation on r²SCAN's bands, its inverse range is 1.46 Å⁻¹.", "The search can still miss a lower structure. In 91 settled defects of a random sample, twelve further random starting structures at each charge that they held lowered the least energy at some Fermi level by over 0.1 eV in 11, in r²SCAN's first supercell. The median of those falls was 0.4 eV (17% of the gap), and the largest 1.9 eV. Counting unstable charges too, 27 of 424 states fell by over 0.1 eV. This record's values include no such further random structures.", "To scale any error here, 0.1 eV is 1.7% of this crystal's gap in HSE06. The tests and other runs of ours that the methods' notes cite mostly used earlier builds of the programs."], "on r²SCAN": ["Aligned by the mean electrostatic potential, HSE06's valence-band top lies 0.69 eV below r²SCAN's, and its conduction-band bottom 0.10 eV above r²SCAN's, whose gap is 4.98 eV with the supercell's settings. Unless it is said below, a deep level stays put while those edges move, so its depth changes by that edge's shift.", "With r²SCAN, VASP also relaxed the states that are stable or nearly so in a larger supercell, of 168 atoms whose images lie 13.2 Å apart, and corrected them likewise. That changed their energies by 0.00 eV at +1, 0.00 eV at 0, −0.02 eV at −1 and 0.00 eV at −2. One more state was run in that cell, but at a charge of +2, a carrier that was held in the first cell didn't stay localised there by our test, which can be too strict, so its energy is less sure. The results include those changes, while the structures and the relaxation that follows a capture are the first cell's. Any other charge takes the change of the nearest one that was repeated. Counting from the valence-band top, the first cell alone gave (+1/0) at 0.50 eV; (0/−1) at 1.24 eV; (−1/−2) at 4.03 eV.", "At a charge of −2, with four unpaired electrons and 93% of the atoms' spin on one Fe, it has 4 N at 1.94 to 1.97 Å, where Si had 4 N at 1.73 Å. At a charge of −1, with five unpaired electrons and 86% of the atoms' spin on one Fe, it has 4 N at 1.90 Å, where Si had 4 N at 1.73 Å. At a charge of 0, with four unpaired electrons and 88% of the atoms' spin on one Fe, it has 4 N at 1.82 to 1.87 Å, where Si had 4 N at 1.73 Å. At a charge of +1, with one unpaired electron and 71% of the atoms' spin on one Fe, it has 4 N at 1.74 to 1.79 Å, where Si had 4 N at 1.73 Å.", "At a charge of −2 the defect can capture a hole from the valence-band top, which frees 4.05 eV. The atoms then move, by 0.7 amu^½ Å in mass-weighted distance, and give 0.56 eV to phonons, so the emission peaks at 3.48 eV. Of that relaxation, 0.24 eV is the correction for the cell's size, mostly for the ions' polarisation beyond it. The motion and its forces are only those within the cell. By the forces that set off that motion, the phonons' mean energy is 113 meV, and so the Huang–Rhys factor is 5.0. That makes the band 0.59 eV wide at half its height in the cold, and 0.60 eV at 300 K. The two states' parabolas cross 5.4 eV up, which is the classical barrier to capture without light. Any error in HSE06's gap passes into these energies. Stiff modes rule the phonons' mean energy, so the Huang–Rhys factor is a lower bound. This isn't the light of a transition within Fe's own d or f shells, which wasn't calculated. The hole is taken from its band's edge, though by this method it first traps itself in this crystal, by 0.16 eV, which would lower the zero-phonon line by as much. In our tests of an earlier version of this method in GaN, emission peaks were 0.15 to 0.9 eV too low, or 4 to 26% of its gap.", "Where Fe has a partly filled d or f shell, its levels are less sure, since r²SCAN misplaces such a shell. The spin isn't settled, since in the first supercell, with three unpaired electrons the charge of +1 lies only about 0.03 eV higher than with one.", "N₂ is taken as no richer than at 1000 K and 1 bar, and all else is at 0 K. With the Fermi level less than 1.45 eV below the conduction-band bottom its energy is below zero, so it would form until it had pushed the Fermi level back.", "At a charge of +2, where it isn't stable, the last carriers may be the band's own, which only so small a cell holds near the defect. The size correction reaches 4.0 eV in the first supercell, so the energy at a charge of −3 and −4 is less sure. The level (+1/0) lies inside r²SCAN's own valence band, and would leave the gap if it moved with that edge to HSE06's. HSE06 often makes so wide a gap too narrow, by a few tenths of an eV or, in the widest, by over 2 eV, so levels may lie further from one edge or both than is given, and one just inside the true gap may be missed. The edges' error also passes into the formation energies of charged states, and of those with a shallow or localised carrier.", "The chemical potentials rest on energies at 0 K in r²SCAN, by our DFT code, of the elements, the host and any competing phases, each relaxed within its symmetry and searched for lower magnetic states in small cells. Those phases were picked from lists of known and predicted crystals by earlier calculations and learned potentials' estimates, so one may have been missed. Unmeasured cells that seem to be only the host with a little of the guest weren't counted."], "on HSE06": ["Our DFT code then relaxed the perfect cell and nine of the defect's structures in HSE06, on the same lattice. The perfect cell's atoms hardly moved. The valence-band top and the gap of 5.77 eV are HSE06's by our DFT code for the crystal's own cell, whose atoms were relaxed likewise, but on a k-mesh and with its symmetry kept. That hardly changed the gap.", "At each structure's end our DFT code searched for a lower electronic state, with the net spin free. The atoms were held in that search, so it can miss a state that is lower only once they have moved. For the states that count it found none more than 0.03 eV lower.", "At a charge of +2 the defect was also relaxed from the structure and spin that it has in DD-RSH-CAM, which gave the state that counts, whose gain on relaxing is from there.", "With r²SCAN, VASP also relaxed the states that are stable or nearly so in a larger supercell, of 168 atoms whose images lie 13.2 Å apart, and corrected them likewise. That changed their energies by 0.00 eV at +1, 0.00 eV at 0, −0.02 eV at −1 and 0.00 eV at −2. One more state was run in that cell, but at a charge of +2, a carrier that was held in the first cell didn't stay localised there by our test, which can be too strict, so its energy is less sure. HSE06 wasn't run in that cell, and its energies at those charges are given the same changes. Any other charge takes the change of the nearest one that was repeated.", "As the Fermi level rises through the gap, the defect's charge goes from 0 to −1, then −2. (0/−1) lies 0.61 eV above the valence-band top and 5.15 eV below the conduction-band bottom. (−1/−2) lies 3.70 eV above the valence-band top and 2.06 eV below the conduction-band bottom. No positive state was found to be stable in the gap (though +1 misses by under 0.01 eV).", "Counting from the valence-band top, the study from r²SCAN's energies, in the same gap, has (+1/0) at 0.50 eV; (0/−1) at 1.23 eV; (−1/−2) at 4.05 eV.", "At a charge of −2, with four unpaired electrons and 87% of the atoms' spin on one Fe, it has 4 N at 1.94 to 1.97 Å, where Si had 4 N at 1.73 Å. At a charge of −1, with five unpaired electrons and 80% of the atoms' spin on one Fe, it has 4 N at 1.89 Å, where Si had 4 N at 1.73 Å. At a charge of 0, with four unpaired electrons and 84% of the atoms' spin on one Fe, it has 4 N at 1.81 to 1.86 Å, where Si had 4 N at 1.73 Å.", "The defect's own relaxation in HSE06 gained 0.10 eV at +2, 0.08 eV at +1, 0.01 eV at 0, 0.00 eV at −1, 0.01 eV at −2, 0.02 eV at −3 and 0.02 eV at −4.", "At a charge of −2 the defect can capture a hole from the valence-band top, which frees 3.70 eV. The atoms then move, by 0.7 amu^½ Å in mass-weighted distance, and give 0.62 eV to phonons, so the emission peaks at 3.09 eV. Of that relaxation, 0.25 eV is the correction for the cell's size, mostly for the ions' polarisation beyond it. The motion and its forces are only those within the cell. By the forces that set off that motion, the phonons' mean energy is 114 meV, and so the Huang–Rhys factor is 5.4. That makes the band 0.62 eV wide at half its height in the cold, and 0.63 eV at 300 K. The two states' parabolas cross 3.9 eV up, which is the classical barrier to capture without light. Any error in HSE06's gap passes into these energies. Stiff modes rule the phonons' mean energy, so the Huang–Rhys factor is a lower bound. This isn't the light of a transition within Fe's own d or f shells, which wasn't calculated. This hybrid's light, as it's calculated here, wasn't checked against measurement.", "Where Fe has a partly filled d or f shell, its levels are less sure, since its starting structures and spins come from semilocal functionals, and a hybrid too can misplace such a shell.", "HSE06 often makes so wide a gap too narrow, by a few tenths of an eV or, in the widest, by over 2 eV, so levels may lie further from one edge or both than is given, and one just inside the true gap may be missed."], "on DD-RSH-CAM": ["Our DFT code then relaxed the perfect cell and eight of the defect's structures in DD-RSH-CAM, on the same lattice. The perfect cell's atoms moved by up to 0.01 Å, which gained 0.00 eV, and the defect's structures were given the same moves beforehand. The valence-band top and the gap of 6.87 eV are DD-RSH-CAM's by our DFT code for the crystal's own cell, whose atoms were relaxed likewise, but on a k-mesh and with its symmetry kept. That hardly changed the gap. DD-RSH-CAM's share of exact exchange falls from 100% at short range to 25% at long range, which is the inverse of the crystal's electronic permittivity, and is half way between at 0.3 Å.", "At a charge of +2 the last holes include some on the host's atoms, up to 3.9 Å from the guest. Their level of 0.16 eV is hardly deeper, if at all, than that of a hole in the perfect crystal, which we estimate at 0.52 eV. So that charge isn't counted. Whether a charge more positive than +1 is stable isn't known.", "At each structure's end our DFT code searched for a lower electronic state, with the net spin free. The atoms were held in that search, so it can miss a state that is lower only once they have moved. At a charge of +2 the state that counts is that search's, with two unpaired electrons, and lies 1.92 eV below the state with two unpaired electrons from which the search began, which is part of its gain on relaxing. At a charge of +1 the state that counts is that search's, with three unpaired electrons, and lies 1.91 eV below the state with one unpaired electron from which the search began, which is part of its gain on relaxing.", "With r²SCAN, VASP also relaxed the states that are stable or nearly so in a larger supercell, of 168 atoms whose images lie 13.2 Å apart, and corrected them likewise. That changed their energies by 0.00 eV at +1, 0.00 eV at 0, −0.02 eV at −1 and 0.00 eV at −2. One more state was run in that cell, but at a charge of +2, a carrier that was held in the first cell didn't stay localised there by our test, which can be too strict, so its energy is less sure. DD-RSH-CAM wasn't run in that cell, and its energies at those charges are given the same changes. Any other charge takes the change of the nearest one that was repeated.", "As the Fermi level rises through the gap, the defect's charge seems to go from +2 to +1, then 0, then −1, then −2. (+2/+1) isn't settled, and came out 0.16 eV above the valence-band top and 6.71 eV below the conduction-band bottom. (+1/0) lies 0.39 eV above the valence-band top and 6.49 eV below the conduction-band bottom. (0/−1) lies 1.36 eV above the valence-band top and 5.51 eV below the conduction-band bottom. (−1/−2) lies 4.65 eV above the valence-band top and 2.23 eV below the conduction-band bottom.", "Counting from the valence-band top, the study from r²SCAN's energies, in HSE06's gap of 5.8 eV, has (+1/0) at 0.50 eV; (0/−1) at 1.23 eV; (−1/−2) at 4.05 eV. That puts (+1/0) 5.27 eV, (0/−1) 4.53 eV and (−1/−2) 1.72 eV below HSE06's conduction-band bottom.", "At a charge of −2, with four unpaired electrons and 91% of the atoms' spin on one Fe, it has 4 N at 1.97 Å, where Si had 4 N at 1.73 Å. At a charge of −1, with five unpaired electrons and 86% of the atoms' spin on one Fe, it has 4 N at 1.90 Å, where Si had 4 N at 1.73 Å. At a charge of 0, with four unpaired electrons and 75% of the atoms' spin on one Fe, it has 4 N at 1.88 to 1.97 Å, where Si had 4 N at 1.73 Å. At a charge of +1, with three unpaired electrons and 68% of the atoms' spin on one Fe, it has 4 N at 1.86 to 1.98 Å, where Si had 4 N at 1.73 Å. At a charge of +2, with two unpaired electrons and 59% of the atoms' spin on one Fe, it has 4 N at 1.86 to 1.97 Å, where Si had 4 N at 1.73 Å.", "The defect's own relaxation in DD-RSH-CAM gained 3.28 eV at +2, 2.64 eV at +1, 0.56 eV at 0, 0.01 eV at −1, 0.04 eV at −2, 0.09 eV at −3 and 0.19 eV at −4.", "At a charge of −2 the defect can capture a hole from the valence-band top, which frees 4.65 eV. The atoms then move, by 0.7 amu^½ Å in mass-weighted distance, and give 0.70 eV to phonons, so the emission peaks at 3.94 eV. Of that relaxation, 0.26 eV is the correction for the cell's size, mostly for the ions' polarisation beyond it. The motion and its forces are only those within the cell. By the forces that set off that motion, the phonons' mean energy is 113 meV, and so the Huang–Rhys factor is 6.2. That makes the band 0.66 eV wide at half its height in the cold, and 0.67 eV at 300 K. The two states' parabolas cross 5.5 eV up, which is the classical barrier to capture without light. Any error in DD-RSH-CAM's gap passes into these energies. Stiff modes rule the phonons' mean energy, so the Huang–Rhys factor is a lower bound. This isn't the light of a transition within Fe's own d or f shells, which wasn't calculated. This hybrid's light, as it's calculated here, wasn't checked against measurement.", "Where Fe has a partly filled d or f shell, its levels are less sure, since its starting structures and spins come from semilocal functionals, and a hybrid too can misplace such a shell. That near the valence-band top, and at so high a charge, (+2/+1) may not lie in the gap at all, given the error of the correction for the cell's size.", "The search can miss holes that are trapped on separate anions, and the hybrid was given a further start for them only where its notes say so, on one choice of atoms. So a state with several holes may lie lower than any here, by some tenths of an eV or more, which would move or add levels on the valence band's side."]}, "run_times": ["HSE06 single point, with a search for lower states, in our DFT code (84 atoms): 217 s on 8 vCPUs (AMD EPYC).", "HSE06 relaxation, with a search for lower states, in our DFT code (84 atoms): 79 s on 8 vCPUs (AMD EPYC).", "HSE06 band edges of the host in our DFT code (14 atoms): 9 s on 16 vCPUs (AMD EPYC).", "HSE06 relaxation of the host's own cell in our DFT code (14 atoms): 15 s on 8 vCPUs (AMD EPYC).", "HSE06 band edges of the host in our DFT code (14 atoms): 36 s on 8 vCPUs (Intel Xeon).", "HSE06 relaxation, with a search for lower states, in our DFT code, 9 runs (84 atoms): 20 to 39 s each on one H200.", "DD-RSH-CAM single point, with a search for lower states, in our DFT code (84 atoms): 264 s on 8 vCPUs (AMD EPYC).", "DD-RSH-CAM relaxation, with a search for lower states, in our DFT code (84 atoms): 142 s on 8 vCPUs (AMD EPYC).", "DD-RSH-CAM band edges of the host in our DFT code (14 atoms): 12 s on 16 vCPUs (AMD EPYC).", "DD-RSH-CAM relaxation of the host's own cell in our DFT code (14 atoms): 55 s on 8 vCPUs (Intel Xeon).", "DD-RSH-CAM band edges of the host in our DFT code (14 atoms): 49 s on 8 vCPUs (Intel Xeon).", "DD-RSH-CAM relaxation, with a search for lower states, in our DFT code, 8 runs (84 atoms): 40 to 88 s each on one H200.", "HSE06 single point, with a search for lower states, in our DFT code (84 atoms): 20 s on one H200.", "DD-RSH-CAM single point, with a search for lower states, in our DFT code (84 atoms): 36 s on one H200.", "HSE06 single point of a reference in our DFT code, 2 runs (1 to 2 atoms): 13 to 76 s each on 8 vCPUs (AMD EPYC).", "r²SCAN single point, with a search for lower states, in our DFT code, 5 runs (84 atoms): 31 to 137 s each on 8 vCPUs (AMD EPYC).", "r²SCAN single point of a reference in our DFT code, 2 runs (1 to 2 atoms): 3 to 4 s each on 8 vCPUs (AMD EPYC)."]}